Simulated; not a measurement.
{"formula": "CuAu6Ge", "space_group": "I4/mmm", "property": "optical response and colour of a metal", "method": {"name": "r²SCAN", "program": "dft", "known_error": "In our tests on 21 metals, its reflectance near 633 nm missed the measured one by 4 percentage points in the median, but by 19 to 28 in copper, TiN and AuAl₂, and in an earlier test by 38 in VN."}, "notes": ["The spectrum is that of independent particles, without local fields or spin–orbit coupling. The free electrons' damping isn't calculated, but taken as 0.1 eV. The transitions between bands are smeared by 0.1 eV, and their lifetimes, which would smooth peaks and dips, are left out.", "A reflectance is a flat surface's at normal incidence, and the colour is that of its mirror reflection in daylight. They and ε are means over polarisations. The film is free-standing and has that mean ε, and the sunlight is AM1.5G. The sphere is far smaller than the wavelength, and a value for a range is a mean over photon energy.", "r²SCAN puts the filled d bands of Au too high, so any transitions from them begin too low, in a true metal by some tenths of an eV.", "The lowest plasmon is taken as the first energy at which ε₁ rises through zero with an ε₂ under 2, or under 5 if that zero is sharp."], "structure": {"cell": {"a": 4.15, "c": 15.565}, "sites": [["Cu", "2a", 0, 0, 0], ["Au", "4e", 0, 0, 0.2487], ["Au", "8g", 0, 0.5, 0.1162], ["Ge", "2b", 0, 0, 0.5]], "relaxed_in": "r²SCAN", "starting_structure": "a calculated one from the Alexandria database"}, "values": {"unscreened_plasma_energy_of_free_electrons_eV": 6.37, "least_unscreened_plasma_energy_over_polarisations_eV": 5.66, "polarisation_of_plasmon_and_onset": "across c", "lowest_plasmon_eV": null, "interband_onset_eV": null, "reflectance_percent": {"450 nm": 55, "550 nm": 64, "633 nm": 70, "650 nm": 72}, "permittivity_at_633_nm": {"ε1": -12, "ε2": 13}, "interband_ε2": {"0.5 eV": 140, "0.75 eV": 62, "1 eV": 31, "1.25 eV": 23, "1.5 eV": 17, "2 eV": 12, "3 eV": 9.0, "5 eV": 5.6}, "plasmonic_quality_−ε1/ε2_at_633_nm": 0.98, "colour_CIELAB": {"L*": 84, "a*": 0, "b*": 8, "C*": 8}, "sunlight_absorbed_by_an_opaque_piece_percent": 26, "daylight_through_a_10_nm_film_percent": 31, "width_of_hyperbolic_range_eV": 0.0, "absorption_of_a_small_sphere_in_water_um2_per_um3": {"400 to 700 nm": 22, "700 to 1350 nm": 2.9}, "mean_interband_ε2_from_800_to_2500_nm": 47}, "ground_state": {"method": "r²SCAN", "program": "dft", "energy_above_hull_meV_per_atom": 77, "magnetic_order": "none"}, "notes_on_the_results": {"notes": ["The free electrons' plasma energy is 6.37 eV (6.7 across c and 5.7 along c). The plasmon is given for light polarised across c, where the crystal conducts best. That polarisation's ε₁ first rises through zero at 5.57 eV, but with an ε₂ of 5.5 that is too damped to count as a plasmon. That polarisation has no plasmon up to 23 eV.", "For light polarised across c, the ε₂ of the transitions between bands is already over 1 at 0.3 eV, the lowest energy that is looked at, so no onset is given.", "At 633 nm, depending on the polarisation, it reflects 69% across c and 73% along c, a contrast of 4 points.", "The absorption of a small sphere of it in water has no strong, clear peak between 0.5 and 5 eV, but rises to 72 μm² per μm³ by 5 eV. The sphere's plasmon needs ε₁ near −3.5 and a small ε₂.", "From 5.58 eV to 5.80 eV, ε₁ is negative for one polarisation and positive for another. But to count as hyperbolic it has to be larger in size than ε₂ in both, and no such range is 0.05 eV wide. Within that stretch it comes nearest at 5.68 eV, where ε is 0.06 + 5.5i across c and −0.25 + 4.9i along c."]}, "run_times": {"this_property": ["r²SCAN single point with independent-particle optics (8 atoms, 512 k-points, 117 bands, k·p interpolation between the k-points): 1.7 min on 4 vCPUs (AMD EPYC)."]}}